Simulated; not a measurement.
{"formula": "Ca2Cu4GeSb3", "space_group": "P-4m2", "property": "Mössbauer parameters", "of": {"nucleus": "121Sb"}, "method": {"name": "r²SCAN", "program": "dft", "known_error": "In our tests its isomer shifts missed 16 measured ones by 0.5 mm/s on average, and its quadrupole couplings missed 83 measured ones of various elements, three of them Sb's, by 10% in the median."}, "notes": ["The parameters are for atoms at rest. Velocities are for the γ ray of 37.13 keV. The coupling is eQVzz, for the ground level's tabulated quadrupole moment Q of −543 mb (Stone, IAEA, INDC(NDS)-0833, 2021). A site's number counts its element's sites in the structure's order.", "The isomer shift is against InSb, from the density at the nucleus by a straight line that is fitted to the measured shifts of 16 sites. In our tests that line put InSb itself at +0.47 mm/s, and not at zero. How well it ranks similar crystals hasn't been tested.", "Spin–orbit coupling is left out, which can move the gradients at and beside Sb. In our tests it moved some heavy elements' by next to nothing, and Bi's in Bi₂Se₃ by over half."], "structure": {"cell": {"a": 4.313, "c": 10.925}, "sites": [["Ca", "2g", 0, 0.5, 0.2462], ["Cu", "1a", 0, 0, 0], ["Cu", "1b", 0.5, 0.5, 0], ["Cu", "2g", 0, 0.5, 0.6323], ["Ge", "1c", 0.5, 0.5, 0.5], ["Sb", "1d", 0, 0, 0.5], ["Sb", "2g", 0, 0.5, 0.8635]], "relaxed_in": "r²SCAN", "starting_structure": "a calculated one from the Alexandria database"}, "values": {"sites": {"Sb1": {"isomer_shift_mm_per_s": 0.08, "quadrupole_coupling_mm_per_s": 7.87, "Vzz_1e21_V_per_m2": -17.9, "asymmetry": 0, "Vzz_axis": "along c"}, "Sb2": {"isomer_shift_mm_per_s": 2.02, "quadrupole_coupling_mm_per_s": 1.26, "Vzz_1e21_V_per_m2": -2.87, "asymmetry": 0.03, "Vzz_axis": "along c (towards a neighbouring Cu)"}}, "mean_isomer_shift_mm_per_s": 1.38}, "ground_state": {"method": "r²SCAN", "program": "dft", "energy_above_hull_meV_per_atom": 40, "magnetic_order": "none"}, "notes_on_the_results": {"notes": ["By Löwdin's projections, Sb1's valence shell holds 1.64 s and 3.66 p electrons, of which the p orbital along the axis of Vzz holds 1.42 electrons, and the two across it 1.12 each on average; Sb2's valence shell holds 1.60 s and 4.20 p electrons, of which the p orbital along the axis of Vzz holds 1.41 electrons, and the two across it 1.39 each on average. These counts move charge from anions to cations, so they compare only between sites with like neighbours, and to about 0.03 electron. In our tests such counts followed large changes of a gradient, but not always those of about 10%. In a few test crystals an s electron was worth about −19 mm/s of shift, and a p electron +1."]}, "run_times": {"this_property": ["r²SCAN single point with electric field gradients, 2 runs (10 atoms): 20 s (968 k-points) and 34 s (1,960 k-points) on 16 vCPUs (AMD EPYC).", "r²SCAN single point (10 atoms, 432 k-points): 53 s on 4 vCPUs (AMD EPYC).", "Together these used 18 vCPU-minutes."]}}